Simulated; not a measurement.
{"formula": "TiCoPtCu", "space_group": "Pmmm", "property": "relaxed structure and formation energy", "method": {"name": "r²SCAN", "program": "dft", "known_error": "On magnetic metals in our tests, it missed measured formation enthalpies by 0.08 eV per atom and volumes by 2% on average. Its competing phases and elements may have used any of our builds. Put on one zero, their energies agreed within 0.13 meV per atom in nine of ten, but about one magnetic run in fifty ended in another state."}, "notes": ["A learned potential took the relaxation's first steps, and DFT finished it. No distortion of lower symmetry was looked for, except any that an order of spins or orbitals brings, so the crystal may be unstable against one.", "The values with spin–orbit coupling rest on a further run, with no atom moved and the spins started along c. All the others leave it out.", "The hull is built from a list of measured and predicted phases of these elements, in the same method. Most of those were relaxed by a learned potential and then loosely by DFT, which in a few left the potential's cell as it was.", "In our tests the cohesive energies of 22 transition metals missed by 0.4 eV per atom on average, and a compound carries its elements' errors in proportion.", "The states at the Fermi level are averaged over about 0.1 eV.", "The formation energy is relative to ω-Ti (lower in r²SCAN than its usual form), ferromagnetic fcc Co (lower in r²SCAN than its usual form), fcc Pt and fcc Cu.", "Our list of phases has no other structure of this formula, so none was compared.", "r²SCAN puts the magnetic metals Cr, Fe and Co too low in energy beside many of their compounds, so one that has been made can seem unstable, most of all where that element is among its competing phases. In our tests, the formation energies of CoSb, Co₂P, Zr₂Co, HfCo₂, FeGe, FeSi and Cr₃Si lay about 0.1 to 0.2 eV per atom above measured ones, but those of Pt's alloys with Cr or Fe (CrPt₃, FePt, FePt₃ and Fe₃Pt) lay about as far below.", "r²SCAN can give a metal moments that are too large, or that the real one lacks, and can choose the wrong order."], "structure": {"cell": {"a": 3.525, "b": 3.769, "c": 3.915}, "sites": [["Ti", "1a", 0, 0, 0], ["Co", "1f", 0.5, 0.5, 0], ["Pt", "1d", 0.5, 0, 0.5], ["Cu", "1g", 0, 0.5, 0.5]], "relaxed_in": "r²SCAN", "before_relaxation": {"source": "a calculated one from the Alexandria database", "space_group": "Pmmm", "cell": {"a": 3.561, "b": 3.757, "c": 3.964}, "sites": [["Ti", "1a", 0, 0, 0], ["Co", "1f", 0.5, 0.5, 0], ["Pt", "1d", 0.5, 0, 0.5], ["Cu", "1g", 0, 0.5, 0.5]]}}, "values": {"formation_energy_eV_per_atom": -0.439, "energy_above_hull_meV_per_atom": 75, "cohesive_energy_eV_per_atom": 5.18, "band_gap_eV": 0.0, "states_at_fermi_level_per_eV_per_atom": 0.27, "unenhanced_sommerfeld_coefficient_mJ_per_K2_per_mol_of_atoms": 0.63, "density_g_per_cm3": 11.67, "volume_Å3_per_atom": 13.0, "magnetic_order": "antiferromagnetic", "kind_of_order_is_decided_in_this_method": true, "net_moment_μB_per_formula_unit": 0.0, "formation_energy_with_spin_orbit_eV_per_atom": -0.435, "band_gap_with_spin_orbit_eV": 0.0, "states_at_fermi_level_with_spin_orbit_per_eV_per_atom": 0.27, "dimensions_of_bonding": 3, "is_polar": false, "nearest_neighbours_Å": {"Pt–Cu": 2.58, "Ti–Co": 2.58}, "neighbours": {"Ti": "4 Co at 2.58 Å, 4 Pt at 2.63 Å and 4 Cu at 2.72 Å [cuboctahedron]", "Co": "4 Ti at 2.58 Å, 4 Cu at 2.63 Å and 4 Pt at 2.72 Å [cuboctahedron]", "Pt": "4 Cu at 2.58 Å, 4 Ti at 2.63 Å and 4 Co at 2.72 Å [cuboctahedron]", "Cu": "4 Pt at 2.58 Å, 4 Co at 2.63 Å and 4 Ti at 2.72 Å [cuboctahedron]"}, "shortest_distances_of_other_pairs_Å": {"Ti–Ti": 3.53, "Co–Co": 3.53, "Pt–Pt": 3.53, "Cu–Cu": 3.53}, "lowest_mixture_of_other_formulas": [{"formula": "TiPt2Cu", "space_group": "I4/mmm", "share_of_atoms": 0.5, "formation_energy_eV_per_atom": -0.822, "structure_is_from": "Alexandria"}, {"formula": "TiCo", "space_group": "Pm-3m", "share_of_atoms": 0.25, "formation_energy_eV_per_atom": -0.408, "structure_is_from": "the Materials Project"}, {"formula": "Co", "share_of_atoms": 0.125}, {"formula": "Cu", "share_of_atoms": 0.125}], "energy_above_that_mixture_meV_per_atom": 75}, "notes_on_the_results": {"notes": ["Its electrons could fill whole bands, but these overlap the next by at least 1.02 eV."]}, "run_times": {"relaxation_and_ground_state": ["The learned potential PET-OMat, first guess at the structure, which DFT may not use (4 atoms): 8 s on 4 vCPUs (AMD EPYC).", "r²SCAN single point, 16 runs: from 6 s (4 atoms, 588 k-points, light settings) to 50 s (16 atoms, 147 k-points, spin-polarised, light settings) on 4 vCPUs (AMD EPYC), summing to 4.8 min.", "r²SCAN single point, 2 runs (8 atoms, 2,304 k-points, spin-polarised): 32 to 43 s each on 16 vCPUs.", "r²SCAN relaxation, 2 runs (4 atoms, 686 k-points, 5 steps): 16 to 18 s each on 4 vCPUs (AMD EPYC).", "r²SCAN relaxation, 5 runs: from 18 s (4 atoms, 4,608 k-points, 6 steps) to 63 s (8 atoms, 2,304 k-points, spin-polarised, 5 steps) on 16 vCPUs (AMD EPYC), summing to 2.4 min.", "r²SCAN single point with band energies (8 atoms, 2,304 k-points, bands at 342 k-points, spin-polarised): 35 s on 16 vCPUs (AMD EPYC).", "r²SCAN single point with density of states (8 atoms, 160 k-points, 1,280-point k-mesh for the density of states, spin-polarised): 17 s on 16 vCPUs (AMD EPYC).", "r²SCAN+SOC single point with density of states (8 atoms, 160 k-points, 1,280-point k-mesh for the density of states): 40 s on 16 vCPUs (AMD EPYC).", "Together these used 1.7 vCPU-hours."]}}